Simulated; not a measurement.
{"formula": "Fe(IO3)3", "space_group": "P6_3", "property": "effective masses", "method": {"name": "r²SCAN without spin–orbit coupling or phonons, as the bare bands' conductivity masses, averaged over each edge's carriers at 300 K", "program": "The DFT code and BoltzTraP2 26.3.1", "known_error": "We have no test on magnets or on bands as narrow as its electrons', whose masses depend strongly on the functional, and whose real carriers often hop as small polarons."}, "notes": ["A carrier's mass is the harmonic mean over directions.", "The distance to the next band is the least at one k-point, among the states within 0.1 eV of the edge.", "The moments are held in their order, which a real crystal may have lost at 300 K. Another order, even of nearly the same energy, can halve or double a heavy mass.", "Coordinates of k are in the reciprocal axes of the conventional cell.", "The remaining notes are on the crystal's structure and ground state.", "r²SCAN can choose the wrong magnetic order, or give one to a crystal that really has none."], "caution": "Some of these results are doubtful; see the notes after them.", "structure": {"cell": {"a": 9.277, "c": 5.251}, "sites": [["Fe", "2b", "1/3", "2/3", 0], ["I", "6c", 0.0216, 0.3363, 0.3621], ["O", "6c", 0.0503, 0.2229, 0.1112], ["O", "6c", 0.1273, 0.5466, 0.2169], ["O", "6c", 0.1885, 0.7115, 0.7705]], "relaxed_in": "r²SCAN", "starting_structure": "a calculated one from the Materials Project"}, "values": {"electron_mass_mₑ": 18, "electron_masses_by_direction_mₑ": {"in the ab plane": 22, "along c": 13}, "electron_density_of_states_mass_mₑ": 13, "effective_density_of_conduction_states_at_300_K_per_cm3": 1.2e+21, "conduction_bottom_at": "Γ", "distance_to_the_next_conduction_band_of_its_spin_eV": 0.0, "hole_mass_mₑ": 3.0, "hole_masses_by_direction_mₑ": {"in the ab plane": 3.4, "along c": 2.5}, "hole_density_of_states_mass_mₑ": 4.4, "effective_density_of_valence_states_at_300_K_per_cm3": 2.4e+20, "valence_top_at": "near k = (0.33, 0.33, 0.25)", "distance_to_the_next_valence_band_of_its_spin_eV": 0.0}, "ground_state": {"method": "r²SCAN", "program": "dft", "energy_above_hull_meV_per_atom": 0, "magnetic_order": "antiferromagnetic"}, "notes_on_the_results": {"notes": ["The valence band comes within 0.02 eV of its top at a point near k = (0.33, 0.3, 0.25) too.", "The gap of these bands, 1.98 eV, is well under HSE06's, 3.74, but HSE06 can overstate the gaps of such compounds, so either may be the nearer.", "The remaining notes are on the crystal's structure and ground state.", "Without a U, the gap in r²SCAN of a compound with moments on an open d shell can be several times too narrow."]}, "run_times": {"this_property": ["r²SCAN single point with band energies, 6 runs (26 atoms, 112 k-points, spin-polarised): from 29 s (bands at 1 k-point) to 3.1 min (bands at 320 k-points) on 16 vCPUs (AMD EPYC), summing to 9.7 min.", "BoltzTraP2, band interpolation and Boltzmann transport (26 atoms, 10 bands, 291 irreducible k-points): 6 s on 4 vCPUs (AMD EPYC).", "Together these used 2.6 vCPU-hours."]}}